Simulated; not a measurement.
{"formula": "Ba3MgPa2O9", "space_group": "P-3m1", "property": "Bader charges", "method": {"name": "r²SCAN, with Bader's analysis of the density", "program": "our DFT code", "known_error": "In our tests on over 100 crystals, our DFT code's and VASP's mean charges of an element differed by 0.01 e in the median, and by about 0.3 e at most, in perchlorates, where our DFT code's match a calculation with all the electrons."}, "notes": ["Sites are numbered by element in the order of the structure's list, and are given only where an element's atoms differ by 0.05 e or more.", "A Bader charge is not an oxidation state: in a salt it's usually smaller, and in an alloy it also counts how the atoms share the space.", "Our own script averages the atoms' charges, and gives any maximum of the density on a bond between two like atoms of a non-metal or metalloid to those atoms.", "The values leave out spin–orbit coupling.", "The remaining notes are on the crystal's structure and ground state.", "Few compounds of Pa have been made, so a missing competing phase is likelier than usual.", "Where empty 5f levels set the gap, that in r²SCAN can be far narrower than a hybrid functional's, and we haven't tested it against measurement.", "With spin–orbit coupling a gap in r²SCAN is usually too narrow, so it needn't be nearer the real one than the gap without."], "values": {"mean_charges_e": {"Ba": 1.59, "Mg": 1.76, "Pa": 2.86, "O": -1.36}, "charges_of_unlike_sites_e": {"O1": -1.33, "O2": -1.38}, "mean_basin_volumes_Å3": {"Ba": 23.9, "Mg": 4.8, "Pa": 15.0, "O": 14.9}}, "structure": {"cell": {"a": 6.074, "c": 7.519}, "sites": [["Ba", "1a", 0, 0, 0], ["Ba", "2d", "1/3", "2/3", 0.3501], ["Mg", "1b", 0, 0, 0.5], ["Pa", "2d", "1/3", "2/3", 0.8198], ["O", "3e", 0.5, 0, 0], ["O", "6i", 0.1656, 0.8344, 0.6634]], "relaxed_in": "r²SCAN", "starting_structure": "a calculated one from the Alexandria database"}, "ground_state": {"method": "r²SCAN", "program": "our DFT code", "energy_above_hull_meV_per_atom": 11, "magnetic_order": "none"}, "run_times": {"this_property": ["Our DFT code, r²SCAN single point with Bader charges (15 atoms, 144 k-points): 42 s on 4 vCPUs (Intel Xeon)."]}}